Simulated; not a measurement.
{"formula": "Mg4Co5Te3O18", "space_group": "C2/c", "property": "electric field gradients and quadrupole couplings", "method": {"name": "r²SCAN+U (U = 2.3 eV on Co)", "program": "dft", "known_error": "In our tests on 74 crystals, none a known magnet or with a U, 83 quadrupole couplings lay typically 10% from the measured ones, but small ones can be far off, and in four salts with nearly degenerate d orbitals Fe's Mössbauer splittings were mostly 1.6 to 3 times too large."}, "notes": ["The gradients are for atoms at rest. Vzz is the tensor's principal value of largest size. A coupling is the size of eQVzz/h, for the isotope's tabulated quadrupole moment Q (Stone, IAEA, INDC(NDS)-0833, 2021). A site's number counts its element's sites in the structure's order.", "Spin–orbit coupling is left out, which can move the gradients at and beside Te. In our tests it moved some heavy elements' by next to nothing, and Bi's in Bi₂Se₃ by over half.", "The gradients are those of the magnetic state, whose order, uneven filling of the orbitals or slight distortion can give a site a gradient or an asymmetry that the structure's symmetry forbids. Where it makes a site's atoms differ, the largest is given. An NQR line leaves out the hyperfine field of that order, which would split it.", "The remaining notes are on the crystal's structure and ground state.", "In our tests on oxides, the gap in r²SCAN with a U missed measured ones by 0.5 eV on average, and was about as often too wide as too narrow.", "r²SCAN+U can choose the wrong magnetic order, or give one to a crystal that really has none."], "caution": "Some of these results are doubtful; see the notes after them.", "structure": {"cell": {"a": 14.845, "b": 8.835, "c": 10.37, "beta": 94.3}, "sites": [["Mg", "8f", 0.0242, 0.3456, 0.0419], ["Mg", "8f", 0.2041, 0.137, 0.9268], ["Co", "4e", 0, 0.8122, 0.25], ["Co", "8f", 0.1399, 0.1489, 0.2676], ["Co", "8f", 0.1649, 0.2873, 0.5555], ["Te", "4a", 0, 0, 0], ["Te", "8f", 0.1618, 0.4957, 0.8021], ["O", "8f", 0.0703, 0.0123, 0.6616], ["O", "8f", 0.0735, 0.1623, 0.9388], ["O", "8f", 0.0716, 0.1641, 0.4345], ["O", "8f", 0.0772, 0.492, 0.433], ["O", "8f", 0.0953, 0.342, 0.703], ["O", "8f", 0.1058, 0.3477, 0.1963], ["O", "8f", 0.2258, 0.3406, 0.3919], ["O", "8f", 0.2352, 0.3494, 0.8988], ["O", "8f", 0.2487, 0.0272, 0.327]], "relaxed_in": "r²SCAN+U (U = 2.3 eV on Co)", "starting_structure": "a calculated one from the Materials Project"}, "values": {"sites": {"Mg1": {"Vzz_1e21_V_per_m2": -0.4, "asymmetry": 0.59, "isotope": "25Mg", "quadrupole_coupling_size_MHz": 1.93, "highest_NQR_line_MHz": 0.547}, "Mg2": {"Vzz_1e21_V_per_m2": -1.81, "asymmetry": 0.76, "isotope": "25Mg", "quadrupole_coupling_size_MHz": 8.73, "highest_NQR_line_MHz": 2.4}, "Co1": {"Vzz_1e21_V_per_m2": 8.94, "asymmetry": 0.97, "isotope": "59Co", "quadrupole_coupling_size_MHz": 90.8, "highest_NQR_line_MHz": 17.5}, "Co2": {"Vzz_1e21_V_per_m2": 5.53, "asymmetry": 0.91, "isotope": "59Co", "quadrupole_coupling_size_MHz": 56.2, "highest_NQR_line_MHz": 11.0}, "Co3": {"Vzz_1e21_V_per_m2": 6.95, "asymmetry": 0.96, "isotope": "59Co", "quadrupole_coupling_size_MHz": 70.6, "highest_NQR_line_MHz": 13.6}, "Te1": {"Vzz_1e21_V_per_m2": -7.66, "asymmetry": 0.32}, "Te2": {"Vzz_1e21_V_per_m2": 2.43, "asymmetry": 0.68}, "O1": {"Vzz_1e21_V_per_m2": 11.6, "asymmetry": 0.64, "isotope": "17O", "quadrupole_coupling_size_MHz": 7.2, "highest_NQR_line_MHz": 2.02}, "O2": {"Vzz_1e21_V_per_m2": 8.45, "asymmetry": 0.13, "isotope": "17O", "quadrupole_coupling_size_MHz": 5.23, "highest_NQR_line_MHz": 1.56}, "O3": {"Vzz_1e21_V_per_m2": 9.09, "asymmetry": 0.38, "isotope": "17O", "quadrupole_coupling_size_MHz": 5.62, "highest_NQR_line_MHz": 1.64}, "O4": {"Vzz_1e21_V_per_m2": 11.4, "asymmetry": 0.2, "isotope": "17O", "quadrupole_coupling_size_MHz": 7.08, "highest_NQR_line_MHz": 2.11}, "O5": {"Vzz_1e21_V_per_m2": 11.5, "asymmetry": 0.52, "isotope": "17O", "quadrupole_coupling_size_MHz": 7.11, "highest_NQR_line_MHz": 2.04}, "O6": {"Vzz_1e21_V_per_m2": 11.1, "asymmetry": 0.4, "isotope": "17O", "quadrupole_coupling_size_MHz": 6.89, "highest_NQR_line_MHz": 2.01}, "O7": {"Vzz_1e21_V_per_m2": 11.1, "asymmetry": 0.32, "isotope": "17O", "quadrupole_coupling_size_MHz": 6.87, "highest_NQR_line_MHz": 2.02}, "O8": {"Vzz_1e21_V_per_m2": 10.6, "asymmetry": 0.08, "isotope": "17O", "quadrupole_coupling_size_MHz": 6.57, "highest_NQR_line_MHz": 1.97}, "O9": {"Vzz_1e21_V_per_m2": 9.32, "asymmetry": 0.02, "isotope": "17O", "quadrupole_coupling_size_MHz": 5.77, "highest_NQR_line_MHz": 1.73}}}, "ground_state": {"method": "r²SCAN+U", "program": "dft", "energy_above_hull_meV_per_atom": 16, "magnetic_order": "antiferromagnetic", "kind_of_order_is_decided_in_this_method": false}, "notes_on_the_results": {"notes": ["By Löwdin's projections, Co1's d orbitals hold 7.23 electrons, and dxy + dx²−y² − (dxz + dyz)/2 − dz² is +0.37, with z along the axis of Vzz; Co2's d orbitals hold 7.23 electrons, and dxy + dx²−y² − (dxz + dyz)/2 − dz² is +0.11, with z along the axis of Vzz; Co3's d orbitals hold 7.24 electrons, and dxy + dx²−y² − (dxz + dyz)/2 − dz² is +0.09, with z along the axis of Vzz. These counts move charge from anions to cations, so they compare only between sites with like neighbours, and to about 0.03 electron. A positive imbalance makes Vzz more positive, but uneven p orbitals, which aren't counted, often outweigh it.", "Where the asymmetry is near 1, Vzz's sign and axis say little.", "The remaining notes are on the crystal's structure and ground state.", "The magnetic order is undecided, since the lowest states are too close to rank with confidence.", "The gap depends on the order: in r²SCAN+U and on the same k-points, another state, with a net moment of 3.0 μB per formula unit, has a gap that is 0.07 eV narrower.", "The electrons with a U may settle in several states, and this is the lowest that a search found in this cell."]}, "run_times": {"this_property": ["r²SCAN+U single point with electric field gradients (60 atoms, 72 k-points, spin-polarised): 28 min on 16 vCPUs (Intel Xeon).", "r²SCAN+U single point (60 atoms, 72 k-points, spin-polarised): 15 min on 16 vCPUs (Intel Xeon).", "Together these used 11 vCPU-hours."]}}